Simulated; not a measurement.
{"formula": "Ag2GeTeO6", "space_group": "R3", "property": "refractive index and optical absorption", "method": {"name": "r²SCAN by independent particles, moved to HSE06's gap, without excitons, local fields, phonons or spin–orbit coupling", "program": "dft", "known_error": "In our tests on 54 crystals with direct gaps over 1.2 eV, it missed the refractive index measured below the gap by 3% on average, while Abbe numbers were about a quarter too high, and absorption near the edge was often only half the measured."}, "notes": ["The onsets share the error of HSE06's gap. In our tests on 80 compounds of Cu or Ag, HSE06 missed the measured gap by 0.35 eV on average, and was usually too narrow.", "The remaining notes are on the crystal's structure and ground state.", "r²SCAN puts Cu's and Ag's filled d levels too high, so such a compound's gap is typically 0.8 to 1.5 eV too narrow, and can close."], "caution": "Some of these results are doubtful; see the notes after them.", "structure": {"cell": {"a": 5.115, "c": 17.043}, "sites": [["Ag", "3a", 0, 0, 0], ["Ag", "3a", 0, 0, 0.2862], ["Ge", "3a", 0, 0, 0.4788], ["Te", "3a", 0, 0, 0.8062], ["O", "9b", 0.0096, 0.3891, 0.0786], ["O", "9b", 0.0504, 0.7169, 0.5388]], "relaxed_in": "r²SCAN", "starting_structure": "a calculated one, made by putting other elements into a structure from the Materials Project or the Crystallography Open Database and relaxing it with the learned potential PET-OMat"}, "values": {"refractive_index_at_long_wavelengths": 2.01, "electronic_permittivity": 4.04, "refractive_index_at_589_nm": 2.09, "refractive_index_at_589_nm_by_polarisation": {"across c": 2.09, "along c": 2.1}, "birefringence_at_long_wavelengths": 0.016, "birefringence_at_589_nm": 0.009, "abbe_number": null, "onset_of_direct_absorption_at_1_per_μm_eV": 2.75, "onset_above_band_gap_eV": 0.75, "onset_of_direct_absorption_at_10_per_μm_eV": 4.27, "direct_absorption_at_589_nm_per_μm": 0.44, "efficiency_of_an_ideal_solar_cell_0.5_μm_thick_by_direct_absorption_percent": 11.7}, "ground_state": {"method": "r²SCAN", "program": "dft", "energy_above_hull_meV_per_atom": 0, "magnetic_order": "none"}, "notes_on_the_results": {"notes": ["Every transition is moved up by 1.17 eV, which makes the least direct gap 2.02 eV, as in HSE06. That is also its band gap, to within 0.02 eV.", "The transition across r²SCAN's least direct gap, at Γ, is weak: its Kane energy 2|p|²/m is 0.18 eV, as a mean over polarisations (0.26 across c and 0.00 along c). That is summed over the 2 transitions within about 0.03 eV of the lowest. The first transition at that point whose mean Kane energy is 1 eV or more lies 2.23 eV higher.", "Direct absorption that is under 1 per μm, but can still matter in a thick piece, begins at the least direct gap of 2.02 eV.", "Some polarisation reaches 1 per μm at 2.69 eV, and at 2.78 eV all of them do, a spread of 0.09 eV. By axis, it is first reached at 2.69 eV across c and 2.78 eV along c.", "Up to 9 eV, the mean ε₂, smoothed, has peaks of 2.1 at 5.0 eV and 2.5 at 6.9 eV.", "Light of 589 nm lies above the direct gap, so the index there is the real part of a complex one, which we haven't tested and which can change fast with the wavelength. The mean index rises by 0.0451 from 656 to 486 nm, for an Abbe number of 24.2, which doesn't count, since the crystal absorbs at or near those wavelengths.", "Sunlight (AM1.5G) offers 14.5 mA/cm² above the band gap of 2.00 eV, of which a film 500 nm thick on a mirror, with no reflection at its front, absorbs 7.5. With only the radiative loss of a perfect absorber with that gap, a film's efficiency would be 11.7%. That is as uncertain as the absorption near the edge.", "The shift exceeds the gap that it corrects, so the strength of the absorption near the edge is uncertain. If p, d or f levels of Te form a band edge, spin–orbit coupling mixes them, which can brighten a weak or forbidden transition, though not one that parity forbids, and can shrink the spread between polarisations."]}, "run_times": {"this_property": ["HSE06 single point with band energies (10 atoms, 128 k-points, bands at 1 k-point): 25 s on 16 vCPUs (AMD EPYC).", "r²SCAN single point with independent-particle optics, 2 runs (10 atoms, 245 k-points): 43 s (1 k-point for the optics, 14 empty bands) and 8.3 min (29 empty bands) on 4 vCPUs.", "Together these used 43 vCPU-minutes."]}}